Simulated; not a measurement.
{"formula": "YAlWO6", "space_group": "P-31c", "property": "Seebeck coefficient against doping and temperature", "of": {"carriers": "holes"}, "method": {"name": "Boltzmann equation at a constant relaxation time, on HSE06's bands with spin–orbit coupling, as our own script fitted them to its levels and r²SCAN's", "program": "The DFT code and BoltzTraP2 26.3.1", "known_error": "In our only tests with gaps over 1 eV in r²SCAN, on three oxides and TiCoSb, whose gaps reach 2.2 eV, it fell short of all 14 measured coefficients, typically by a third. Our checks add no k-points between the lines that a note describes, so a value can occasionally be off by several times what they show, above all where many bands cross near an edge, as in a supercell."}, "notes": ["Each mass is that of one parabolic band with as many holes and the same conductivity or Seebeck coefficient.", "The values without an axis are for grains of all orientations side by side.", "While one sign of carrier conducts, the coefficient depends on how the relaxation time changes with energy, and not on its length. The second set of values has scattering in proportion to the density of states, which in doped crystals missed measurements by more, nearly always falling short, and sometimes had the wrong sign.", "Doping only moves the Fermi level in the static crystal's bands, which is crude at 10²¹ per cm³. Phonon drag and polarons are left out, and whether the crystal can be so doped or so heated isn't calculated.", "The remaining notes are on the crystal's structure and ground state.", "In a wide-gap oxide of Ti, V, Nb, Ta, Mo or W, the gap in r²SCAN is typically 0 to 15% below the measured edge of absorption, by our tests."], "caution": "Some of these results are doubtful; see the notes after them.", "structure": {"cell": {"a": 5.009, "c": 9.733}, "sites": [["Y", "2b", 0, 0, 0], ["Al", "2c", "1/3", "2/3", 0.25], ["W", "2d", "2/3", "1/3", 0.25], ["O", "12i", 0.0024, 0.3674, 0.1421]], "relaxed_in": "r²SCAN", "starting_structure": "a calculated one from the Alexandria database"}, "values": {"net_doping_per_cm3": [1e+18, 1e+19, 1e+20, 1e+21], "seebeck_coefficient_microvolt_per_K": {"300 K": [746, 548, 350, 158], "600 K": [816, 618, 420, 224], "900 K": [860, 662, 463, 267]}, "seebeck_coefficient_with_scattering_by_density_of_states_microvolt_per_K": {"300 K": [699, 501, 304, 121], "600 K": [778, 580, 382, 187], "900 K": [826, 628, 430, 234]}, "seebeck_coefficient_by_axis_microvolt_per_K": {"a": {"300 K": [738, 539, 342, 149], "600 K": [818, 619, 421, 228], "900 K": [871, 673, 475, 280]}, "c": {"300 K": [753, 554, 357, 164], "600 K": [815, 617, 419, 221], "900 K": [851, 653, 454, 257]}}, "conductivity_over_relaxation_time_1e18_per_ohm_m_s": {"300 K": [0.01, 0.1, 0.99, 9.0], "600 K": [0.0067, 0.067, 0.67, 6.2], "900 K": [0.005, 0.05, 0.5, 4.8]}, "conductivity_over_relaxation_time_by_axis_1e18_per_ohm_m_s": {"a": {"300 K": [0.0067, 0.067, 0.66, 5.7], "600 K": [0.0043, 0.043, 0.42, 3.9], "900 K": [0.0033, 0.033, 0.33, 3.1]}, "c": {"300 K": [0.017, 0.17, 1.7, 15], "600 K": [0.012, 0.12, 1.2, 11], "900 K": [0.0085, 0.085, 0.84, 8.0]}}, "fermi_level_below_the_valence_band_top_eV": {"300 K": [-0.17, -0.11, -0.05, 0.03], "600 K": [-0.39, -0.27, -0.15, -0.02], "900 K": [-0.64, -0.46, -0.28, -0.09]}, "conductivity_mass_in_electron_masses": {"300 K": [2.8, 2.8, 2.8, 3.1], "600 K": [4.2, 4.2, 4.2, 4.5], "900 K": [5.6, 5.6, 5.6, 5.9]}, "seebeck_mass_in_electron_masses": {"300 K": [7.1, 7.1, 7.0, 6.6], "600 K": [6.1, 6.1, 6.1, 5.9], "900 K": [5.7, 5.7, 5.7, 5.6]}, "highest_power_factor_over_relaxation_time_1e10_W_per_m_K2_s": {"300 K": 23, "600 K": 31, "900 K": 34}, "doping_at_that_power_factor_per_cm3": {"300 K": 8e+20, "600 K": 1e+21, "900 K": 1e+21}, "seebeck_coefficient_at_that_power_factor_microvolt_per_K": {"300 K": 180, "600 K": 224, "900 K": 267}, "gap_of_these_bands_eV": 4.54}, "ground_state": {"method": "r²SCAN", "program": "dft", "energy_above_hull_meV_per_atom": 28, "magnetic_order": "none"}, "notes_on_the_results": {"notes": ["The bands are r²SCAN's, corrected by a fit to HSE06's own levels at 38 k-points. Near the edges the fit misses a point that is left out of it by about 3 meV, on average.", "The bands have a gap of 4.54 eV, against a gap of 3.47 eV in r²SCAN with spin–orbit coupling.", "Within 0.3 eV of their top, the valence bands have maxima at a point near k = (0.33, 0, 0) (6 valleys), at Γ (one valley, 0.01 eV lower), at Γ (one valley, 0.08 eV lower), at a point near k = (0.67, −0.33, 0.17) (2 valleys, 0.15 eV lower) and further off at other points. Here k is in the reciprocal axes of the conventional cell. Valleys with a barrier of under 15 meV between them count as one. Where two bands cross, the interpolation can make the crossing look like a valley.", "The sums count the calculated bands' states within 1.2 eV of the band edges, with BoltzTraP2's limit on the Fermi function's argument (fd._FD_XMAX) set to 60. For the second set, our script finds the mean squared velocity at each energy in bins of 0.005 meV, on up to eight randomly shifted k-meshes.", "BoltzTraP2 interpolated the bands from 369 k-points that symmetry leaves distinct, and misses further points near the edges by about 1 meV. The crystal's lattice planes lie up to 9.7 Å apart, so each k-point near a band edge was put on a line of 16 across the zone, at right angles to those planes. As a check, the sums were repeated with lines of half as many, and with a Fourier series that is smoother from one line to the next, each time with other random shifts. That changes the given tables of Seebeck coefficients and conductivities by 2% or less, with a coefficient's size taken as at least 86 μV/K and at most 500.", "The highest power factor is sought among the dopings of 10¹⁷ to 10²¹ per cm³ that give the coefficient the carriers' own sign, and leave the Fermi level within 0.5 eV of the gap. At 600 and 900 K it is still rising at one of those limits."]}, "run_times": {"this_property": ["r²SCAN+SOC single point with band energies, 4 runs (18 atoms, 48 k-points): from 6 s (bands at 8 k-points) to 41 s (bands at 107 k-points) on 16 vCPUs (Intel Xeon), summing to 77 s.", "Gaussian-process model of a hybrid's correction to the bands, 3 runs: 1 to 2 s each on 4 vCPUs (Intel Xeon), summing to 4 s.", "HSE06+SOC single point with band energies, 3 runs (18 atoms, 32 k-points, light settings): from 2.4 min (bands at 9 k-points) to 5.2 min (bands at 12 k-points) on 16 vCPUs (Intel Xeon), summing to 11 min.", "r²SCAN+SOC single point with band energies, 3 runs (18 atoms, 48 k-points): from 42 s (bands at 89 k-points) to 57 s (bands at 88 k-points) on 16 vCPUs (Intel Xeon), summing to 2.4 min.", "BoltzTraP2, band interpolation and Boltzmann transport, 3 runs (18 atoms, 19 bands): from 34 s (189 irreducible k-points) to 49 s (369 irreducible k-points) on 4 vCPUs (AMD EPYC), summing to 2.1 min.", "BoltzTraP2, band interpolation and search for valleys (18 atoms, 19 bands, 110 irreducible k-points): 4 s on 4 vCPUs (AMD EPYC).", "Together these used 4.0 vCPU-hours."]}}